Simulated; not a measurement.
{"formula": "CaIr2GaP", "space_group": "P4/nmm", "property": "electric field gradients and quadrupole couplings", "method": {"name": "r²SCAN", "program": "our DFT code", "known_error": "In our tests on 74 crystals, 83 quadrupole couplings of various elements lay typically 10% from the measured ones, and within 25% four times in five, though small ones can be far off."}, "notes": ["The gradients are for atoms at rest. Vzz is the tensor's principal value of largest size. A coupling is the size of eQVzz/h, for the isotope's tabulated quadrupole moment Q (Stone, IAEA, INDC(NDS)-0833, 2021). A site's number counts its element's sites in the structure's order. The gradients are calculated with harder PAW data than usual, which can change the gradients at elements other than Ir by about a tenth.", "Spin–orbit coupling is left out, which can move the gradients at and beside Ir. In our tests it moved some heavy elements' by next to nothing, and Bi's in Bi₂Se₃ by over half."], "caution": "Some of these results are doubtful; see the notes after them.", "values": {"sites": {"Ca": {"Vzz_1e21_V_per_m2": 1.72, "asymmetry": 0.0, "isotope": "43Ca", "quadrupole_coupling_size_MHz": 1.69, "highest_NQR_line_MHz": 0.363}, "Ga": {"Vzz_1e21_V_per_m2": -3.58, "asymmetry": 0.0, "isotope": "69Ga", "quadrupole_coupling_size_MHz": 14.8, "highest_NQR_line_MHz": 7.39}, "P": {"Vzz_1e21_V_per_m2": -3.93, "asymmetry": 0.0}}}, "structure": {"origin_choice": 2, "cell": {"a": 4.019, "c": 10.367}, "sites": [["Ca", "2c", 0.25, 0.25, 0.2473], ["Ir", "2a", 0.75, 0.25, 0], ["Ir", "2c", 0.25, 0.25, 0.6512], ["Ga", "2b", 0.75, 0.25, 0.5], ["P", "2c", 0.25, 0.25, 0.8722]], "relaxed_in": "r²SCAN", "starting_structure": "a guess, made by putting other elements into another crystal's structure, and relaxing or resizing it with learned potentials"}, "ground_state": {"method": "r²SCAN", "program": "our DFT code", "energy_above_hull_meV_per_atom": 3, "magnetic_order": "none"}, "notes_on_the_results": {"notes": ["By Löwdin's projections, Ir1's d orbitals hold 8.08 electrons, and dxy + dx²−y² − (dxz + dyz)/2 − dz² is −0.22, with z along the axis of Vzz; Ir2's d orbitals hold 8.23 electrons, and dxy + dx²−y² − (dxz + dyz)/2 − dz² is +0.23, with z along the axis of Vzz. These counts move charge from anions to cations, so they compare only between sites with like neighbours, and to about 0.03 electron. A positive imbalance makes Vzz more positive, but uneven p orbitals, which aren't counted, often outweigh it.", "The gradient at Ir1 and Ir2 is less sure than the known error says. In our repeats of gradients over 0.3 × 10²¹ V/m² that passed our other checks, our DFT code's and VASP's sizes differed by over a quarter at 17 of 48 sites of Ni and 12 of 44 of Ir, against 4% of all others.", "At Ca, Ga and P, a coarser mesh of k-points may change the gradient by up to a quarter, or by 0.04 × 10²¹ V/m² where it is small."]}, "run_times": {"this_property": ["Our DFT code, r²SCAN single point with electric field gradients (10 atoms, 2,400 k-points, 800 eV cutoff): 64 s on 16 vCPUs (AMD EPYC).", "Our DFT code, r²SCAN single point with electric field gradients (10 atoms, 1,152 k-points, 800 eV cutoff): 1.9 min on 4 vCPUs (AMD EPYC).", "Our DFT code, r²SCAN single point (10 atoms, 576 k-points): 27 s on 4 vCPUs (AMD EPYC).", "Together these used 26 vCPU-minutes."]}}